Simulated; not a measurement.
{"formula": "SiAsTe3", "space_group": "R-3", "property": "lattice thermal conductivity", "of": {"temperature_K": 300}, "method": {"name": "the phonons' Boltzmann equation with three-phonon, four-phonon and isotope scattering, and wave-like tunnelling between branches, on forces from r²SCAN+rVV10", "program": "The DFT code, phono3py 4.13 and FourPhonon 1.3, with our own scripts for the force constants", "known_error": "In our test of r²SCAN+rVV10 near 300 K on 14 crystals of layers or chains, and none of molecules, it was typically a factor of 1.4 from the measured value, and mostly too high."}, "notes": ["The crystal is taken as perfectly ordered, and any mixing of its elements on one kind of site, as in a solid solution, would usually lower the conductivity, and greatly if their masses differ widely.", "The conductivity is a mean over directions, for the perfect lattice as it is at 0 K, whether or not that survives to this temperature.", "The force constants were fitted to the forces in 142 randomly displaced supercells, with Born charges found by perturbation theory with r²SCAN.", "Across weak bonds the value is the least sure: in three layered crystals, other random supercells moved it by 11 to 24%, and the ratio of the best direction to the worst by up to 37%.", "The strongest bonds set the cubic forces' share, which says little of a loosely held atom.", "The carriers' medians are weighted by the heat that each mode carries, and that of the free path needn't be the product of the other two. These medians follow whichever modes still carry the heat, so more scattering can raise them.", "The carriers' speed along a direction is only its part that way, and the figures that name no direction are of the mean.", "Branches are counted from the lowest at each wavevector.", "The phonons' mesh has 1,089 wavevectors, and a listed mode's share of the heat is that of all its equivalent wavevectors together. The modes nearest Γ also stand for the longer waves that the mesh misses, so their shares, and those of the lowest frequencies, depend on the mesh.", "Tunnelling between branches is in the conductivity, and is left out of the shares of the heat and of the medians.", "The grains' walls are taken to scatter every phonon. The values by axis within one grain have the bulk crystal's tunnelling.", "Wavevectors q are in the reciprocal axes of the conventional cell.", "The values leave out spin–orbit coupling.", "The remaining notes are on the crystal's structure and ground state.", "Without spin–orbit coupling, a narrow gap in r²SCAN+rVV10 of a compound of Sb, Te, Hg or Tl can be too wide as well as too narrow.", "With spin–orbit coupling a gap in r²SCAN+rVV10 is usually too narrow, so it needn't be nearer the real one than the gap without."], "caution": "Some of these results are doubtful; see the notes after them.", "values": {"conductivity_W_per_m_K": 1.7, "conductivity_by_axis_W_per_m_K": {"a": 2.2, "b": 2.2, "c": 0.64}, "isotopically_pure_conductivity_W_per_m_K": 1.7, "conductivity_in_100_nm_grains_W_per_m_K": 1.2, "conductivity_by_axis_within_one_100_nm_grain_W_per_m_K": {"a": 1.6, "b": 1.6, "c": 0.4}, "frequency_below_which_heat_is_carried_in_100_nm_grains_cm-1": {"50%": 31, "90%": 71}, "percent_of_heat_by_the_lowest_three_branches_in_100_nm_grains": 81, "lattice_thermal_diffusivity_mm2_per_s": 1.3, "isochoric_heat_capacity_MJ_per_m3_K": 1.31, "heat_carriers": {"median_free_path_nm": 44, "median_speed_km_per_s": 1.9, "median_lifetime_ps": 20, "percent_of_heat_capacity_that_carries_half_the_heat": 0.8}, "heat_carriers_along_the_best_direction": {"median_speed_km_per_s": 1.6, "median_lifetime_ps": 18, "percent_of_heat_capacity_that_carries_half_the_heat": 0.54}, "heat_carriers_along_the_worst_direction": {"median_speed_km_per_s": 1.1, "median_lifetime_ps": 41, "percent_of_heat_capacity_that_carries_half_the_heat": 0.12}, "frequency_below_which_heat_is_carried_cm-1": {"50%": 25, "90%": 60}, "percent_of_heat_by_frequency_cm-1": {"0 to 10": 3, "10 to 20": 29, "20 to 30": 27, "30 to 40": 21, "40 to 50": 6, "50 to 60": 3, "60 to 70": 3, "70 to 80": 2, "over 80": 5}, "percent_of_heat_by_branch": {"1": 31, "2": 29, "3": 27, "4": 2, "5": 1, "6": 1, "7 to 30": 9}, "modes_that_carry_the_most_heat": [{"branch": 2, "at": "q = (1/11, 0, 0)", "equivalent_wavevectors": 6, "frequency_cm-1": 12, "speed_km_per_s": 2.3, "lifetime_ps": 84, "percent_of_heat": 4.0}, {"branch": 3, "at": "q = (1/11, 0, 0)", "equivalent_wavevectors": 6, "frequency_cm-1": 19, "speed_km_per_s": 3.7, "lifetime_ps": 32, "percent_of_heat": 3.7}, {"branch": 2, "at": "q = (0, 1/11, 1/3)", "equivalent_wavevectors": 6, "frequency_cm-1": 13, "speed_km_per_s": 2.4, "lifetime_ps": 73, "percent_of_heat": 3.4}, {"branch": 3, "at": "q = (1/11, 0, 1/3)", "equivalent_wavevectors": 6, "frequency_cm-1": 21, "speed_km_per_s": 3.3, "lifetime_ps": 30, "percent_of_heat": 2.7}, {"branch": 3, "at": "q = (0, 1/11, 1/3)", "equivalent_wavevectors": 6, "frequency_cm-1": 21, "speed_km_per_s": 3.3, "lifetime_ps": 28, "percent_of_heat": 2.5}, {"branch": 2, "at": "q = (1/11, 0, 1/3)", "equivalent_wavevectors": 6, "frequency_cm-1": 13, "speed_km_per_s": 2.2, "lifetime_ps": 63, "percent_of_heat": 2.5}, {"branch": 1, "at": "q = (1/11, 0, 0)", "equivalent_wavevectors": 6, "frequency_cm-1": 7, "speed_km_per_s": 1.4, "lifetime_ps": 140, "percent_of_heat": 2.3}, {"branch": 1, "at": "q = (1/11, 0, 1/3)", "equivalent_wavevectors": 6, "frequency_cm-1": 12, "speed_km_per_s": 1.8, "lifetime_ps": 68, "percent_of_heat": 1.8}], "heat_capacity_weighted_anharmonic_linewidth_percent_of_frequency": 4.4, "cubic_forces_at_classical_thermal_displacements_percent_of_harmonic": 18, "four_phonon_percent_of_heat_carrying_phonons_scattering": 10, "tunnelling_percent_of_conductivity": 10}, "structure": {"cell": {"a": 6.964, "c": 21.235}, "sites": [["Si", "6c", 0, 0, 0.0537], ["As", "6c", 0, 0, 0.3317], ["Te", "18f", 0.0026, 0.3488, 0.9127]], "relaxed_in": "r²SCAN+rVV10", "starting_structure": "a guess, made by putting other elements into another crystal's structure, and relaxing or resizing it with learned potentials"}, "ground_state": {"method": "r²SCAN+rVV10", "program": "dft", "energy_above_hull_meV_per_atom": 2, "magnetic_order": "none"}, "notes_on_the_results": {"notes": ["The conductivity would be 11% higher without four-phonon scattering, and 1% lower in the relaxation-time approximation.", "Our own correction for the longest sound waves, which phono3py's mesh samples poorly, gives 11% of the conductivity.", "Tunnelling isn't calculated again for the mean values without four-phonon scattering, with one isotope of each element and in grains, but is held at 0.18 W/(m K).", "By the fitted force constants, the lowest optical mode at Γ is 55 cm⁻¹, with 66% of its kinetic energy on As and 34% on Te; and the lowest mode of the waves that double the cell, at q = (0, 0, 3/2), is 18 cm⁻¹, moving the atoms mostly perpendicular to c, with 73% of its kinetic energy on Te and 22% on As. Under 40 cm⁻¹ the fit can be off by tens of cm⁻¹, and can hide a weak instability.", "At 300 K its phonons are strongly damped. Heat then also shifts their frequencies, which is left out, and can change the value by a third or more.", "A separate calculation of its harmonic spectrum, by frozen waves, found no imaginary mode at its own wavevectors."]}, "run_times": {"this_property": ["Drawing of randomly displaced supercells: 2 s on 4 vCPUs (AMD EPYC).", "r²SCAN+rVV10 single point, 130 runs: from 8 s (40 atoms, 6 k-points) to 40 s (50 atoms, 12 k-points) on 16 vCPUs (AMD EPYC), summing to 36 min.", "r²SCAN+rVV10 single point, 16 runs (30 atoms, 6 k-points): 12 to 25 s each on 4 vCPUs (AMD EPYC), summing to 5.5 min.", "r²SCAN DFPT permittivity and Born charges with their ground state (10 atoms, 98 k-points, further k-points of its own for the field's response): 83 s on 16 vCPUs (AMD EPYC).", "phono3py and FourPhonon, phonon Boltzmann transport with three-phonon scattering and randomly sampled four-phonon processes, after a fit of force constants to given forces (10 atoms, 1,089 three-phonon q-points): 3.7 min on 16 vCPUs (Intel Xeon).", "Together these used 11 vCPU-hours."]}}